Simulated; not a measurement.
{"formula": "C4H24Cl7LuN4", "space_group": "Pba2", "property": "electric field gradients and quadrupole couplings", "method": {"name": "r²SCAN+rVV10", "program": "dft", "known_error": "In our tests on 74 crystals, 83 quadrupole couplings of various elements lay typically 10% from the measured ones, and within 25% four times in five, though small ones can be far off."}, "notes": ["The gradients are for atoms at rest. Vzz is the tensor's principal value of largest size. A coupling is the size of eQVzz/h, for the isotope's tabulated quadrupole moment Q (Stone, IAEA, INDC(NDS)-0833, 2021). A site's number counts its element's sites in the structure's order.", "Spin–orbit coupling is left out, which can move the gradients at and beside Lu. In our tests it moved some heavy elements' by next to nothing, and Bi's in Bi₂Se₃ by over half.", "Our tests had no ²H, and no ¹⁴N in a molecule. Where water or a CH₃, NH₃ or NH₄ group turns, a measured coupling is an average, and can be far smaller.", "The remaining notes are on the crystal's structure and ground state.", "In a crystal of molecules, the gap in r²SCAN+rVV10 was typically 35 to 45% narrower than by G₀W₀ in our tests."], "structure": {"cell": {"a": 9.9, "b": 12.447, "c": 7.491}, "sites": [["N", "4c", 0.1026, 0.3409, 0], ["N", "4c", 0.1983, 0.0673, 0.3826], ["H", "4c", 0.0347, 0.6368, 0.7899], ["H", "4c", 0.0616, 0.2685, 0.0385], ["H", "4c", 0.0627, 0.3993, 0.0834], ["H", "4c", 0.1186, 0.2972, 0.7311], ["H", "4c", 0.1196, 0.4381, 0.772], ["H", "4c", 0.1231, 0.2213, 0.4399], ["H", "4c", 0.1443, 0.0632, 0.2663], ["H", "4c", 0.1475, 0.0231, 0.4776], ["H", "4c", 0.2049, 0.3381, 0.0239], ["H", "4c", 0.2092, 0.5309, 0.3595], ["H", "4c", 0.2125, 0.718, 0.3401], ["H", "4c", 0.2336, 0.6818, 0.568], ["Lu", "2a", 0, 0, 0.8939], ["C", "4c", 0.074, 0.3618, 0.8083], ["C", "4c", 0.2202, 0.1805, 0.4364], ["Cl", "2b", 0, 0.5, 0.3097], ["Cl", "4c", 0.0807, 0.8651, 0.1426], ["Cl", "4c", 0.0905, 0.8775, 0.6511], ["Cl", "4c", 0.228, 0.0971, 0.9332]], "relaxed_in": "r²SCAN+rVV10", "starting_structure": "a calculated one from the Materials Project"}, "values": {"sites": {"N1": {"Vzz_1e21_V_per_m2": 1.69, "asymmetry": 0.33, "isotope": "14N", "quadrupole_coupling_size_MHz": 0.835, "highest_NQR_line_MHz": 0.694}, "N2": {"Vzz_1e21_V_per_m2": 1.75, "asymmetry": 0.38, "isotope": "14N", "quadrupole_coupling_size_MHz": 0.864, "highest_NQR_line_MHz": 0.731}, "H1": {"Vzz_1e21_V_per_m2": 2.74, "asymmetry": 0.08, "isotope": "2H", "quadrupole_coupling_size_MHz": 0.189, "highest_NQR_line_MHz": 0.146}, "H2": {"Vzz_1e21_V_per_m2": 2.92, "asymmetry": 0.04, "isotope": "2H", "quadrupole_coupling_size_MHz": 0.202, "highest_NQR_line_MHz": 0.153}, "H3": {"Vzz_1e21_V_per_m2": 2.67, "asymmetry": 0.03, "isotope": "2H", "quadrupole_coupling_size_MHz": 0.185, "highest_NQR_line_MHz": 0.14}, "H4": {"Vzz_1e21_V_per_m2": 2.82, "asymmetry": 0.09, "isotope": "2H", "quadrupole_coupling_size_MHz": 0.195, "highest_NQR_line_MHz": 0.151}, "H5": {"Vzz_1e21_V_per_m2": 2.76, "asymmetry": 0.08, "isotope": "2H", "quadrupole_coupling_size_MHz": 0.191, "highest_NQR_line_MHz": 0.147}, "H6": {"Vzz_1e21_V_per_m2": 2.75, "asymmetry": 0.08, "isotope": "2H", "quadrupole_coupling_size_MHz": 0.19, "highest_NQR_line_MHz": 0.146}, "H7": {"Vzz_1e21_V_per_m2": 3.16, "asymmetry": 0.03, "isotope": "2H", "quadrupole_coupling_size_MHz": 0.218, "highest_NQR_line_MHz": 0.166}, "H8": {"Vzz_1e21_V_per_m2": 2.9, "asymmetry": 0.03, "isotope": "2H", "quadrupole_coupling_size_MHz": 0.2, "highest_NQR_line_MHz": 0.152}, "H9": {"Vzz_1e21_V_per_m2": 2.93, "asymmetry": 0.04, "isotope": "2H", "quadrupole_coupling_size_MHz": 0.203, "highest_NQR_line_MHz": 0.154}, "H10": {"Vzz_1e21_V_per_m2": 2.65, "asymmetry": 0.02, "isotope": "2H", "quadrupole_coupling_size_MHz": 0.183, "highest_NQR_line_MHz": 0.138}, "H11": {"Vzz_1e21_V_per_m2": 2.72, "asymmetry": 0.07, "isotope": "2H", "quadrupole_coupling_size_MHz": 0.188, "highest_NQR_line_MHz": 0.145}, "H12": {"Vzz_1e21_V_per_m2": 2.75, "asymmetry": 0.08, "isotope": "2H", "quadrupole_coupling_size_MHz": 0.19, "highest_NQR_line_MHz": 0.146}, "Lu": {"Vzz_1e21_V_per_m2": 1.17, "asymmetry": 0.68, "isotope": "175Lu", "quadrupole_coupling_size_MHz": 98.7, "highest_NQR_line_MHz": 20.1}, "C1": {"Vzz_1e21_V_per_m2": 4.38, "asymmetry": 0.03}, "C2": {"Vzz_1e21_V_per_m2": 4.16, "asymmetry": 0.04}, "Cl1": {"Vzz_1e21_V_per_m2": -2.23, "asymmetry": 0.74, "Vzz_axis": "along b", "isotope": "35Cl", "quadrupole_coupling_size_MHz": 4.4, "highest_NQR_line_MHz": 2.39}, "Cl2": {"Vzz_1e21_V_per_m2": 2.46, "asymmetry": 0.45, "Vzz_axis": "at 82° to the line to its nearest atom, an H", "isotope": "35Cl", "quadrupole_coupling_size_MHz": 4.87, "highest_NQR_line_MHz": 2.51}, "Cl3": {"Vzz_1e21_V_per_m2": 2.7, "asymmetry": 0.69, "Vzz_axis": "towards a neighbouring Lu", "isotope": "35Cl", "quadrupole_coupling_size_MHz": 5.34, "highest_NQR_line_MHz": 2.88}, "Cl4": {"Vzz_1e21_V_per_m2": 3.54, "asymmetry": 0.22, "Vzz_axis": "towards a neighbouring Lu", "isotope": "35Cl", "quadrupole_coupling_size_MHz": 7.0, "highest_NQR_line_MHz": 3.53}}}, "ground_state": {"method": "r²SCAN+rVV10", "program": "dft", "energy_above_hull_meV_per_atom": 43, "magnetic_order": "none"}, "notes_on_the_results": {"notes": ["By Löwdin's projections, Cl2's p orbital along the axis of Vzz holds 1.83 electrons, and the two across it 1.88 each on average; Cl3's p orbital along the axis of Vzz holds 1.82 electrons, and the two across it 1.88 each on average; Cl4's p orbital along the axis of Vzz holds 1.82 electrons, and the two across it 1.89 each on average. These counts move charge from anions to cations, so they compare only between sites with like neighbours, and to about 0.03 electron. In our tests an imbalance of under 0.2 electron followed the gradient poorly.", "The remaining notes are on the crystal's structure and ground state.", "The crystal's relaxation began in space group P2 with 80 atoms in the primitive cell, and ended within 0.03 Å of the higher symmetry of space group Pba2."]}, "run_times": {"this_property": ["r²SCAN+rVV10 single point with electric field gradients (80 atoms, 48 k-points): 44 s on 16 vCPUs (Intel Xeon).", "r²SCAN+rVV10 single point (80 atoms, 48 k-points): 68 s on 16 vCPUs (Intel Xeon).", "Together these used 30 vCPU-minutes."]}}